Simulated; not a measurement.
{"formula": "CaLaAgSe2S", "space_group": "Cmcm", "property": "Bader charges", "method": {"name": "r²SCAN+rVV10, with Bader's analysis of the density", "program": "our DFT code", "known_error": "In our tests on over 100 crystals, our DFT code's and VASP's mean charges of an element differed by 0.01 e in the median, and by about 0.3 e at most, in perchlorates, where our DFT code's match a calculation with all the electrons."}, "notes": ["A Bader charge is not an oxidation state: in a salt it's usually smaller, and in an alloy it also counts how the atoms share the space.", "Our own script averages the atoms' charges, and gives any maximum of the density on a bond between two like atoms of a non-metal or metalloid to those atoms.", "The remaining notes are on the crystal's structure and ground state.", "r²SCAN+rVV10 puts Cu's and Ag's filled d levels too high, so such a compound's gap is typically 0.6 to 1.1 eV too narrow, and can close."], "structure": {"cell": {"a": 4.146, "b": 13.298, "c": 10.811}, "sites": [["Ag", "4c", 0, 0.4811, 0.25], ["Ca", "4c", 0, 0.7461, 0.25], ["La", "4a", 0, 0, 0], ["Se", "8f", 0, 0.3483, 0.072], ["S", "4c", 0, 0.0948, 0.25]], "relaxed_in": "r²SCAN+rVV10", "starting_structure": "a calculated one from the Open Quantum Materials Database"}, "values": {"mean_charges_e": {"Ag": 0.14, "Ca": 1.55, "La": 1.82, "Se": -1.15, "S": -1.2}, "mean_basin_volumes_Å3": {"Ag": 20.1, "Ca": 14.8, "La": 20.9, "Se": 33.0, "S": 27.2}}, "ground_state": {"method": "r²SCAN+rVV10", "program": "our DFT code", "energy_above_hull_meV_per_atom": 96, "magnetic_order": "none"}, "run_times": {"this_property": ["Our DFT code, r²SCAN+rVV10 single point with Bader charges (12 atoms, 144 k-points): 43 s on 4 vCPUs (AMD EPYC)."]}}